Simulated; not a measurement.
{"material": "amorphous Y₀.₇Ba₀.₃O₁.₃₅ on GaN", "family": "amorphous insulators on GaN and silicon carbide", "design": {"channel": "GaN", "host": "Y", "guest": "Ba", "share": 0.3, "nitrogen": 0}, "what": "one cell of amorphous Y₀.₇Ba₀.₃O₁.₃₅", "formula": "Ba12Y28O54", "method": "Quenched from the melt with the learned potential PET-MAD, which also gave the vibrations, and relaxed with its cell in r²SCAN (our DFT code). The gap with vibrations is from one snapshot, so its difference from the gap at rest is noisy. A gap is at Γ. It passes over one filled level for every 20 anions, and up to as many empty ones that are spread over fewer than ten atoms. The optical permittivity is from r²SCAN in VASP.", "check_against_measurements": {"summary": "Barriers for holes were compared with 18 photoemission values from three groups, mostly of simple oxides on GaN. A change of insulator within one group's values was 0.63 eV off, against 1.03 eV for predicting no change, but among the metal oxides alone it was hardly better than predicting no change. Barriers for electrons failed the same check (1.6 eV off, no better than no change), and oxynitrides, the interface's own dipole and the other properties are unchecked.", "properties": {"barrier for holes": {"bar": "missed, with an error in a change of 0.63 eV, where 0.5 was allowed and predicting no change gives 1.03", "least_change_taken_as_resolved": "0.65 eV"}}, "failed": {"barrier for electrons": "an error in a change of 1.63 eV, against a bar of 0.50 and 1.60 for predicting no change"}}, "known_limit": "Against 12 measured cases on GaN and SiC, ten of this method's conduction edges were within about 0.8 eV, as often high as low. MgO's was about 3 eV too low, and that of an oxide of Al and Ti 1.5 eV too high. So a change in the barrier for electrons between insulators was no better than predicting none.", "caveats": ["By our own rule, a cell is partly crystallised if its cations' strongest Bragg peak is over half a perfect crystal's. Glassy ones have 0.15 to 0.4 of it, and some lie between.", "The hybrid's gaps of these glasses can miss those of real films by about 2 eV either way. Silica's is 9.9 eV against a measured 8.9 (Afanas'ev and Stesmans, 2000), and MgO's barriers on GaN are 2.3 eV for holes and 0.1 for electrons, against a measured 1.2 and 2.8 (Supardan and colleagues, 2019)."], "quench_ps": 13.8, "partly_crystallised": false, "density_g_cm3": 4.993, "optical_permittivity_zz": 3.627, "gap_ev": {"r2scan": 3.437, "hse06": 4.317, "dielectric_dependent_pbe0": 5.263, "dielectric_dependent_pbe0_with_vibrations": 4.832}, "cations": {"Ba": {"anions_around": 5.25, "median_bond_angstrom": 2.687}, "Y": {"anions_around": 5.857, "median_bond_angstrom": 2.27}}, "largest_force_left_ev_angstrom": 0.051, "structure_from_learned_potential": {"lattice_angstrom": [[11.907, 0.0, 0.0], [0.0, 11.907, 0.0], [0.0, 0.0, 11.907]], "sites_fractional": [["Ba", 0.6575, 0.4367, 0.3784], ["O", 0.7452, 0.2686, 0.5999], ["Y", 0.4443, 0.8022, 0.0146], ["Ba", 0.4102, 0.8876, 0.7268], ["O", 0.6816, 0.7259, 0.6317], ["Ba", 0.348, 0.0819, 0.9308], ["Ba", 0.0511, 0.873, 0.744], ["O", 0.1414, 0.5435, 0.7557], ["O", 0.828, 0.9163, 0.2142], ["Y", 0.4006, 0.5446, 0.1312], ["O", 0.7267, 0.4994, 0.8803], ["O", 0.4639, 0.3292, 0.4165], ["O", 0.6397, 0.0376, 0.5976], ["Y", 0.1317, 0.4054, 0.2943], ["O", 0.2821, 0.0722, 0.3271], ["Y", 0.1542, 0.0642, 0.1819], ["O", 0.3402, 0.8252, 0.3347], ["Ba", 0.8992, 0.2284, 0.2227], ["O", 0.3323, 0.5507, 0.6238], ["O", 0.6028, 0.8697, 0.3459], ["O", 0.6121, 0.617, 0.2501], ["Y", 0.9668, 0.871, 0.3458], ["O", 0.358, 0.1976, 0.1054], ["Y", 0.6408, 0.8772, 0.5294], ["Y", 0.745, 0.4285, 0.6971], ["Y", 0.292, 0.6319, 0.8202], ["O", 0.5408, 0.654, 0.0291], ["Y", 0.6512, 0.0111, 0.9784], ["O", 0.0635, 0.8056, 0.1967], ["O", 0.8236, 0.4308, 0.1195], ["O", 0.4628, 0.7934, 0.5388], ["Y", 0.2721, 0.8597, 0.5022], ["O", 0.5338, 0.906, 0.889], ["O", 0.7965, 0.9182, 0.9285], ["Y", 0.146, 0.1213, 0.4663], ["O", 0.2383, 0.0162, 0.5836], ["O", 0.5506, 0.1687, 0.9346], ["O", 0.7133, 0.1374, 0.114], ["Y", 0.1756, 0.8229, 0.0399], ["Y", 0.9205, 0.8669, 0.0504], ["O", 0.5614, 0.4319, 0.6815], ["Y", 0.8145, 0.1047, 0.543], ["Ba", 0.9575, 0.3722, 0.5327], ["O", 0.3533, 0.5918, 0.3115], ["O", 0.0319, 0.771, 0.9313], ["Ba", 0.8675, 0.3018, 0.9393], ["O", 0.0647, 0.9877, 0.0394], ["O", 0.1174, 0.7803, 0.4392], ["Y", 0.3474, 0.4716, 0.4559], ["O", 0.5446, 0.4102, 0.0929], ["O", 0.7919, 0.515, 0.544], ["O", 0.8542, 0.6967, 0.3415], ["Y", 0.1945, 0.6885, 0.284], ["O", 0.831, 0.8948, 0.4966], ["O", 0.1189, 0.2448, 0.1811], ["O", 0.0932, 0.5564, 0.1934], ["O", 0.2289, 0.7696, 0.6636], ["Y", 0.6842, 0.0355, 0.267], ["O", 0.9468, 0.4105, 0.3246], ["Y", 0.5143, 0.6098, 0.635], ["O", 0.0441, 0.0393, 0.3303], ["O", 0.0633, 0.3618, 0.9511], ["O", 0.2911, 0.8113, 0.8952], ["O", 0.7745, 0.1463, 0.3754], ["Y", 0.3561, 0.2405, 0.2966], ["Y", 0.1402, 0.6288, 0.5912], ["O", 0.5665, 0.9176, 0.1231], ["Ba", 0.5366, 0.2237, 0.5897], ["Y", 0.4156, 0.9676, 0.2461], ["O", 0.8136, 0.6834, 0.0883], ["Ba", 0.1365, 0.3287, 0.7531], ["O", 0.9157, 0.3852, 0.7533], ["Ba", 0.4769, 0.3905, 0.8698], ["Ba", 0.9777, 0.5655, 0.8857], ["Y", 0.4843, 0.7065, 0.364], ["O", 0.3026, 0.9522, 0.1046], ["Y", 0.546, 0.229, 0.1052], ["O", 0.5183, 0.127, 0.2661], ["O", 0.2994, 0.3994, 0.2055], ["O", 0.9739, 0.6938, 0.6509], ["O", 0.5152, 0.5599, 0.4635], ["O", 0.4663, 0.6813, 0.7951], ["Y", 0.2241, 0.3398, 0.0363], ["O", 0.9927, 0.1604, 0.5629], ["O", 0.1621, 0.5321, 0.4341], ["O", 0.2893, 0.2689, 0.8762], ["Y", 0.8381, 0.6906, 0.5357], ["Y", 0.7154, 0.7645, 0.2239], ["Ba", 0.6865, 0.7368, 0.8519], ["O", 0.3162, 0.502, 0.9664], ["Y", 0.6816, 0.5325, 0.0583], ["O", 0.2169, 0.2927, 0.428], ["O", 0.305, 0.7089, 0.1162], ["Y", 0.9175, 0.5623, 0.2167]]}, "structure_after_r2scan": {"lattice_angstrom": [[11.572, -0.039, 0.295], [-0.039, 11.745, 0.305], [0.295, 0.305, 12.253]], "sites_fractional": [["Ba", 0.6739, 0.4152, 0.4051], ["O", 0.7342, 0.2731, 0.5867], ["Y", 0.4602, 0.8054, 0.017], ["Ba", 0.419, 0.8865, 0.727], ["O", 0.6727, 0.7243, 0.6186], ["Ba", 0.3481, 0.0868, 0.9267], ["Ba", 0.0401, 0.8777, 0.7455], ["O", 0.1372, 0.5482, 0.7745], ["O", 0.8321, 0.92, 0.2026], ["Y", 0.4053, 0.5474, 0.1422], ["O", 0.734, 0.5, 0.8809], ["O", 0.4652, 0.3104, 0.434], ["O", 0.6192, 0.0303, 0.591], ["Y", 0.1353, 0.4055, 0.2975], ["O", 0.2867, 0.0666, 0.3278], ["Y", 0.1695, 0.0773, 0.1784], ["O", 0.3288, 0.8177, 0.3426], ["Ba", 0.901, 0.2478, 0.2123], ["O", 0.3165, 0.5329, 0.6117], ["O", 0.5917, 0.8729, 0.335], ["O", 0.5883, 0.625, 0.2246], ["Y", 0.959, 0.8762, 0.3374], ["O", 0.344, 0.193, 0.1028], ["Y", 0.6294, 0.8754, 0.5132], ["Y", 0.7509, 0.4254, 0.6979], ["Y", 0.2694, 0.6521, 0.8465], ["O", 0.5475, 0.6485, 0.0007], ["Y", 0.6678, 0.0106, 0.9663], ["O", 0.0576, 0.7913, 0.2029], ["O", 0.8409, 0.4468, 0.1143], ["O", 0.4515, 0.7868, 0.5346], ["Y", 0.2644, 0.8555, 0.5082], ["O", 0.5554, 0.9015, 0.8802], ["O", 0.8248, 0.9235, 0.9128], ["Y", 0.1389, 0.1125, 0.459], ["O", 0.2246, 0.0103, 0.5838], ["O", 0.5583, 0.1621, 0.9257], ["O", 0.7197, 0.143, 0.0945], ["Y", 0.1875, 0.8253, 0.0564], ["Y", 0.9303, 0.8657, 0.0456], ["O", 0.5642, 0.4366, 0.6845], ["Y", 0.7979, 0.1062, 0.5269], ["Ba", 0.9725, 0.3662, 0.533], ["O", 0.3431, 0.5806, 0.3194], ["O", 0.057, 0.7634, 0.9403], ["Ba", 0.8595, 0.2938, 0.9399], ["O", 0.0807, 0.9889, 0.0489], ["O", 0.101, 0.7777, 0.4507], ["Y", 0.3396, 0.4558, 0.4593], ["O", 0.5498, 0.4081, 0.0898], ["O", 0.8086, 0.5157, 0.5502], ["O", 0.8377, 0.6972, 0.339], ["Y", 0.1874, 0.6873, 0.3031], ["O", 0.8213, 0.8987, 0.4818], ["O", 0.1178, 0.2561, 0.1887], ["O", 0.1056, 0.5575, 0.1984], ["O", 0.2224, 0.7669, 0.6736], ["Y", 0.6904, 0.0423, 0.2501], ["O", 0.9401, 0.4141, 0.3272], ["Y", 0.4968, 0.6057, 0.6257], ["O", 0.0467, 0.0389, 0.322], ["O", 0.0625, 0.3517, 0.9573], ["O", 0.3063, 0.8276, 0.907], ["O", 0.7638, 0.1522, 0.362], ["Y", 0.3692, 0.2362, 0.3044], ["Y", 0.1347, 0.6228, 0.6079], ["O", 0.5841, 0.9126, 0.1138], ["Ba", 0.5209, 0.2255, 0.6211], ["Y", 0.4195, 0.9577, 0.2464], ["O", 0.8195, 0.6927, 0.0877], ["Ba", 0.1464, 0.337, 0.7646], ["O", 0.9168, 0.3619, 0.7512], ["Ba", 0.4838, 0.4403, 0.8783], ["Ba", 0.9693, 0.5619, 0.9075], ["Y", 0.4764, 0.6969, 0.3608], ["O", 0.3166, 0.9551, 0.1066], ["Y", 0.5402, 0.226, 0.0873], ["O", 0.5192, 0.1247, 0.2478], ["O", 0.3122, 0.3917, 0.2114], ["O", 0.9585, 0.6987, 0.6672], ["O", 0.5165, 0.5506, 0.4603], ["O", 0.4469, 0.6668, 0.7856], ["Y", 0.2269, 0.3473, 0.0407], ["O", 0.9782, 0.1476, 0.548], ["O", 0.1445, 0.5262, 0.4477], ["O", 0.3061, 0.2892, 0.8828], ["Y", 0.843, 0.6953, 0.5339], ["Y", 0.7104, 0.7697, 0.217], ["Ba", 0.6943, 0.7343, 0.8301], ["O", 0.304, 0.5218, 0.9856], ["Y", 0.6876, 0.5381, 0.06], ["O", 0.2145, 0.2868, 0.428], ["O", 0.3249, 0.7192, 0.1335], ["Y", 0.9232, 0.5731, 0.2188]]}, "run_times": ["r²SCAN and HSE06 on the channel's crystal in our DFT code (4 atoms): 11 s on 16 vCPUs (Intel Xeon).", "melt, quench and vibrations of the glass with PET-MAD, 6 runs (94 atoms): 1,695 to 3,672 s each on 4 vCPUs (AMD EPYC).", "r²SCAN relaxation of the glass in our DFT code, 6 runs (94 atoms): 184 to 677 s each on 16 vCPUs (Intel Xeon).", "levels of the glass in our DFT code, once with HSE06 and twice with dielectric-dependent PBE0, 6 runs (94 atoms): 364 to 770 s each on 16 vCPUs (Intel Xeon).", "melt and quench of the insulator on the channel with PET-MAD, 10 runs (278 atoms): 1,029 to 1,804 s each on 16 vCPUs (AMD EPYC).", "r²SCAN relaxation of the stack in our DFT code, 10 runs (368 atoms): 343 to 2,339 s each on 16 vCPUs (Intel Xeon)."]}